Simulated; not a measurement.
{"formula": "Sr2Sn2N", "space_group": "P2_1/m", "property": "Mössbauer parameters", "of": {"nucleus": "119Sn"}, "method": {"name": "r²SCAN+rVV10", "program": "dft", "known_error": "In our tests its isomer shifts missed 27 measured ones by 0.12 mm/s on average, and its splittings were typically a quarter off, and too large for tin(II)."}, "notes": ["The parameters are for atoms at rest. Velocities are for the γ ray of 23.87 keV. The splitting has the sign of eQVzz, for the excited level's tabulated quadrupole moment Q of −132 mb (Stone, IAEA, INDC(NDS)-0833, 2021). A site's number counts its element's sites in the structure's order.", "The isomer shift is against CaSnO₃ or SnO₂, from the density at the nucleus by a straight line that is fitted to the measured shifts of 27 sites. How well it ranks similar crystals hasn't been tested.", "Spin–orbit coupling is left out, which can move the gradients at and beside Sn. In our tests it moved some heavy elements' by next to nothing, and Bi's in Bi₂Se₃ by over half."], "values": {"sites": {"Sn1": {"isomer_shift_mm_per_s": 1.88, "quadrupole_splitting_mm_per_s": -0.52, "Vzz_1e21_V_per_m2": 6.27, "asymmetry": 0.02, "Vzz_axis": "at 63° to its shortest bond (to N)"}, "Sn2": {"isomer_shift_mm_per_s": 2.16, "quadrupole_splitting_mm_per_s": 1.3, "Vzz_1e21_V_per_m2": -15.5, "asymmetry": 0.21, "Vzz_axis": "at 79° to its shortest bond (to Sn)"}}, "mean_isomer_shift_mm_per_s": 2.02}, "structure": {"cell": {"a": 7.206, "b": 4.281, "c": 9.405, "beta": 110.14}, "sites": [["Sr", "2e", 0.1845, 0.25, 0.4611], ["Sr", "2e", 0.2199, 0.25, 0.8567], ["Sn", "2e", 0.5181, 0.25, 0.2918], ["Sn", "2e", 0.7323, 0.25, 0.8385], ["N", "2e", 0.8243, 0.25, 0.3375]], "relaxed_in": "r²SCAN+rVV10", "starting_structure": "a calculated one from the Alexandria database"}, "ground_state": {"method": "r²SCAN+rVV10", "program": "dft", "energy_above_hull_meV_per_atom": 89, "magnetic_order": "none"}, "notes_on_the_results": {"notes": ["By Löwdin's projections, Sn1's valence shell holds 1.23 s and 2.53 p electrons, of which the p orbital along the axis of Vzz holds 0.86 electrons, and the two across it 0.84 each on average; Sn2's valence shell holds 1.40 s and 2.89 p electrons, of which the p orbital along the axis of Vzz holds 1.16 electrons, and the two across it 0.87 each on average. These counts move charge from anions to cations, so they compare only between sites with like neighbours, and to about 0.03 electron. In our tests such counts followed large changes of a gradient, but not always those of about 10%. In a few test crystals an s electron was worth about +3.6 mm/s of shift, and a p electron −0.4."]}, "run_times": {"this_property": ["r²SCAN+rVV10 single point with electric field gradients, 2 runs (10 atoms): 24 s (700 k-points) and 44 s (1,404 k-points) on 16 vCPUs (AMD EPYC).", "r²SCAN+rVV10 single point (10 atoms, 320 k-points): 18 s on 16 vCPUs (AMD EPYC).", "Together these used 23 vCPU-minutes."]}}